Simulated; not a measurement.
{"formula": "Mg2Ag2Au5", "space_group": "P-1", "property": "plasma frequency and Fermi velocity", "method": {"name": "r²SCAN", "program": "The DFT code and BoltzTraP2 26.3.1", "known_error": "In our tests on 28 metals, its plasma frequencies missed the measured ones by 13% in the median and were mostly too high, most of all in the magnets Fe and FeSn, at 1.7 and 2.6 times the measured."}, "notes": ["BoltzTraP2 interpolated the bands from 5462 irreducible k-points. The sums over the Fermi surface are at 300 K, without spin–orbit coupling. The plasma frequency is Drude's, unscreened. All electrons are taken to have one mean free path λ, which isn't calculated. Correlations that make electrons heavier are left out."], "structure": {"cell": {"a": 4.996, "b": 5.064, "c": 6.528, "alpha": 74.79, "beta": 82.95, "gamma": 80.38}, "sites": [["Mg", "2i", 0.1269, 0.5558, 0.7682], ["Ag", "2i", 0.2274, 0.1065, 0.5567], ["Au", "1a", 0, 0, 0], ["Au", "2i", 0.3209, 0.6634, 0.338], ["Au", "2i", 0.424, 0.2317, 0.1098]], "relaxed_in": "r²SCAN", "starting_structure": "a calculated one from the Alexandria database"}, "values": {"plasma_frequency_eV": 6.83, "rms_fermi_velocity_1e5_m_per_s": 10.8, "resistivity_times_mean_free_path_1e-16_ohm_m2": 11.9, "lowest_plasma_frequency_eV": 6.16, "highest_plasma_frequency_eV": 7.43, "resistivity_times_mean_free_path_along_best_axis_1e-16_ohm_m2": 10.1, "resistivity_times_mean_free_path_along_worst_axis_1e-16_ohm_m2": 14.6}, "ground_state": {"method": "r²SCAN", "program": "dft", "energy_above_hull_meV_per_atom": 44, "magnetic_order": "none"}, "notes_on_the_results": {"notes": ["The plasma frequency is 7.43 eV at 9° from [110], 6.84 at 11° from [1−10] and 6.16 at 14° from the normal to the ab plane, with a root mean square of 6.83. On their own k-mesh, these sums have 0.26 states per eV and atom at the Fermi level.", "The resistivity times λ is 10.1 × 10⁻¹⁶ Ω m² at 9° from [110], 11.8 at 15° from [1−10] and 14.6 at 17° from the normal to the ab plane, with a harmonic mean of 11.9."]}, "run_times": {"this_property": ["r²SCAN single point with band energies, 13 runs (9 atoms, 300 k-points): from 15 s (bands at 254 k-points) to 31 s (bands at 910 k-points) on 16 vCPUs (AMD EPYC), summing to 5.4 min.", "BoltzTraP2, band interpolation and Boltzmann transport, 3 runs (9 atoms, 6 bands): from 13 s (254 irreducible k-points) to 28 s (1,892 irreducible k-points) on 4 vCPUs (AMD EPYC), summing to 55 s.", "BoltzTraP2, band interpolation and Boltzmann transport (9 atoms, 6 bands, 5,462 irreducible k-points): 65 s on 32 vCPUs (AMD EPYC).", "Together these used 2.1 vCPU-hours."]}}